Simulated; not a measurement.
{"formula": "CuBr", "space_group": "F-43m", "property": "the electronic and static permittivities, Born charges and optical vibrations at Γ", "method": {"name": "the dielectric response, starting from the crystal as relaxed in r²SCAN+D3", "program": "our DFT code", "run_in": "r²SCAN+D3", "as_run": ["Our DFT code calculated the response to a field and the vibrations at Γ by perturbation theory in r²SCAN+D3, for the relaxed crystal. The k-mesh may be coarse for the vibrations. It wasn't refined further, since a small error in their forces would change the static permittivity by under 4%."], "by_quantity": ["birefringence: r²SCAN+D3, of the electrons alone, at long wavelengths; in size", "refractive index: r²SCAN+D3, of the electrons alone, at long wavelengths"], "in_general": "Perturbation theory gives the electronic permittivity and, except in most magnets, the Born charges. Where it can't take the ground state's functional, another stands in. Harmonic vibrations give the ions' part. Against measurements, r²SCAN's electronic permittivity was typically 5% off (HSE06's 2%), at worst 31% high or 66% low, and the top frequency 3%. Across 120 crystals, r²SCAN's static permittivity was typically 4% off below 20, and 21% above. Our DFT code gives the electrons' response and force constants. A repeat uses VASP. Our own scripts take slopes where runs give only forces or Berry phases, impose symmetry and sum rules, find the modes, and apply Gonze and Lee's formulas.", "caveats": ["In our tests r²SCAN's ε∞ was 7% above measurement in GaAs, but 29% in Cu₂O, whose band edge has d states."]}, "caution": "Some of these results are doubtful; see the notes after them.", "values": {"electronic_permittivity": 5.12, "static_permittivity": 7.0, "refractive_index": 2.264, "birefringence": 0, "lowest_optical_vibration_at_Γ_in_cm⁻¹": 141, "highest_vibration_at_Γ_without_the_longitudinal_shift_in_cm⁻¹": 141, "highest_vibration_at_Γ_with_the_longitudinal_shift_in_cm⁻¹": 165}, "structure": {"cell": {"a": 5.617}, "sites": [["Cu", "4a", 0, 0, 0], ["Br", "4c", 0.25, 0.25, 0.25]], "relaxed_in": "r²SCAN+D3", "starting_structure": "a measured one from the Crystallography Open Database"}, "notes_on_the_results": {"notes": ["Our DFT code calculated the response to a field and the vibrations at Γ by perturbation theory in r²SCAN+D3, for the relaxed crystal. The k-mesh may be coarse for the vibrations. It wasn't refined further, since a small error in their forces would change the static permittivity by under 4%.", "Electronic permittivity ε∞, with the ions held: 5.12. Well below the gap and above the vibrations, the mean gives a refractive index of 2.264. In r²SCAN+D3, whose gaps are usually too narrow, the least direct gap is only 0.95 eV, so the index and the figures that follow from it may be too large. In our tests r²SCAN's ε∞ was 7% above measurement in GaAs, but 29% in Cu₂O, whose band edge has d states.", "Born charges in e, as means over directions: Cu +1.09, Br −1.09.", "Static permittivity, with the ions free and the cell held: 7.00. The ions' part comes from the vibration at 141 cm⁻¹, whose kinetic energy is 56% Cu and 44% Br.", "Optical vibrations at Γ, without the longitudinal shift, in cm⁻¹: 141* (×3). Those marked * are infrared-active. With the field that a long polar wave brings, the highest frequency in any direction is 165 cm⁻¹."], "on_the_method": {"caveats": ["In r²SCAN+D3, whose gaps are usually too narrow, the least direct gap is only 0.95 eV, so the index and the figures that follow from it may be too large."]}}, "run_times": {"this_calculation": ["Our DFT code, r²SCAN+D3 DFPT Γ-point phonons, permittivity and Born charges with their ground state (2 atoms, 8×8×8 k-mesh, 8×8×8 k-mesh for the field's response in a reduced basis): 38 s on 4 vCPUs (Intel Xeon)."]}}